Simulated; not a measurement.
{"material": "amorphous SiO₂/largely crystalline HfO₂ with an oxide layer of 50% Be and 50% P, at 3.6×10¹⁴ cations/cm²", "family": "thinner and thicker dipole layers between amorphous silica and largely crystalline hafnia", "design": {"dopant": "P", "codopant": "Be", "share": 50, "cations": 4}, "added_cations_1e14_per_cm2": {"Be": 1.81, "P": 1.81}, "method": "Learned potentials made this structure. NEP89 quenched the two films, and PET-MAD relaxed them, and then, with every mass set to 25 u, melted the middle of the stack at 5000 K, held it at 3200 K for 4.5 ps, cooled it to 1400 K in 9 ps and then to 100 K, and relaxed it. r²SCAN at 500 eV (PAW, Γ point, dipole correction) then relaxed it for up to 12 steps, towards 0.12 eV/Å. Atoms tagged 0 stayed where the potentials put them, and those tagged 2 moved as one body. The undoped stacks' and crystalline oxides' values were calculated beforehand in the DFT code, with the same PAW files. A threshold shift is the vacuum step of a blank, which is the same stack with a layer of HfO₂, less this stack's. In trials with P alone, at eight cations a cell, no chain of bonds joined the silica to the hafnia in 3 of 16 cells. The shift of such a cell is that of two separate faces with the oxide between them, and not of a bonded gate stack. The blank's layer has as many cations as this one. What HSE06 adds to the blank is taken from a blank with eight. No cell was tested for whether bonds still join the silica to the hafnia.", "check_against_measurements": "At this dose the method failed its check. With La, Al and Y, mean shifts from the blank were 0.165 V off, where predicting no shift gives 0.166, though the three came out in the measured order. From the stack with no layer, which wasn't the check's zero, they were 0.05 V off. The measured values were interpolated or scaled from other doses, and the other elements and quantities are unchecked at this one. No measured shift was compared for Be. No measured shift was compared for P.", "limits": "There is no silicon channel, gate metal or fixed charge, and the layer was put at the interface by hand. The potentials have no explicit long-range electrostatics. PET-MAD's energies favour large dipoles more than r²SCAN's do, so it probably exaggerates differences between layers. The slab's free faces can set its gap. The melt's height is fixed by an assumed volume for each oxide, which the added thickness mostly repeats.", "note": "This is one small glass. Its step scatters from glass to glass by 0.6 to 1.2 V, depending on the layer, so only the mean of many is a prediction. A state's shares are as the DFT code divides it among the atoms, and another division would give other shares.", "zero_of_the_shifts": "The blank only adds HfO₂ to HfO₂, which should shift nothing, yet its vacuum step lies 0.21 ± 0.05 V from that of the stack with no layer, for an unknown cause. So the zero of these shifts is unsure by about that much, and those from the blank were mostly more negative than the measured ones. This layer's mean shift is negative from the blank and positive from the stack with no layer, so the calculation doesn't show which way it moves a threshold.", "threshold_shift_of_all_cells_V": {"mean": -0.17, "standard_error": 0.089, "cells": 127, "mean_from_the_stack_with_no_layer": 0.041}, "r2SCAN": {"vacuum_step_hafnia_less_silica_eV": -0.721, "slab_gap_eV": 4.259, "highest_filled_state_shares": {"Si": 0.0, "O": 0.95, "Hf": 0.05, "P": 0.0, "Be": 0.0}, "lowest_empty_state_shares": {"Si": 0.0, "O": 0.39, "Hf": 0.6, "P": 0.0, "Be": 0.0}, "threshold_shift_V": 0.054, "largest_force_left_eV_per_angstrom": 1.388, "dopants": {"Be": {"effective_coordination_number": 3.29, "oxygen_bond_angstrom": 1.603, "share_of_its_oxygens_on_Si": 0.4, "share_of_its_oxygens_on_Hf": 0.4}, "P": {"effective_coordination_number": 3.97, "oxygen_bond_angstrom": 1.546, "share_of_its_oxygens_on_Si": 0.25, "share_of_its_oxygens_on_Hf": 0.62}}, "Si_O_Si_bridges": 43, "oxygens_on_one_Si": 10, "O_O_bonds": 0}, "structure_from_the_learned_potentials": {"cell_angstrom": [10.5, 10.5, 28.0], "elements": "Si O Si O O O O O O Si O O Si O O O Si O O O Si O O O Si O O O O O Si O Si Si Si Si Si Si O O O O O Si Si O O O Si O O Si O Si Si O O Si O Si O O O O Si O O O O O Si O O O O Hf O O O O Hf O O Hf O Hf Hf O O O O O Hf O Hf O Hf O Hf Hf Hf O Hf O Hf O Hf O Hf O O Hf O O Hf O Hf O O O O O O Hf Hf Hf Hf O O O O Hf O O O O O O O O O Hf O O O O O O P O Be P O O Be", "tags": "11010110011110111000000011111010111100011100100100101001100110111001000112222112122212121111211211121212221122211211221112111221122222221111221211111111111", "positions_angstrom": [[0.673, 2.707, 13.257], [8.089, 6.824, 14.993], [9.562, 9.841, 6.639], [0.075, 4.161, 12.739], [8.583, 8.67, 6.031], [2.188, 2.852, 13.816], [0.644, 1.659, 12.014], [3.155, 3.699, 8.194], [9.185, 4.072, 5.934], [3.436, 5.456, 11.672], [1.583, 0.209, 9.834], [9.974, 9.674, 11.126], [7.719, 8.048, 9.817], [2.905, 9.26, 7.927], [3.805, 9.428, 10.378], [6.2, 3.124, 10.42], [2.432, 9.362, 9.503], [1.441, 1.63, 7.63], [7.373, 2.01, 6.114], [2.531, 6.176, 7.644], [7.741, 3.559, 6.565], [5.068, 5.57, 7.924], [2.299, 7.861, 5.703], [6.284, 1.317, 8.385], [1.744, 1.453, 10.844], [1.558, 2.809, 9.96], [9.261, 7.545, 9.885], [4.19, 4.025, 12.234], [5.427, 0.031, 12.373], [8.574, 0.166, 7.656], [8.58, 0.091, 11.044], [7.752, 3.458, 8.221], [3.994, 10.256, 11.777], [7.171, 2.354, 9.338], [5.888, 3.654, 11.932], [9.474, 1.224, 15.504], [7.122, 0.737, 7.129], [2.515, 6.272, 6.026], [0.587, 4.054, 7.65], [0.034, 7.0, 12.004], [6.195, 2.625, 13.069], [3.294, 5.419, 10.072], [2.121, 0.061, 5.726], [1.067, 1.28, 6.061], [6.088, 6.631, 11.965], [4.037, 5.784, 5.55], [10.129, 0.573, 5.726], [1.416, 8.182, 10.049], [3.575, 5.255, 8.478], [0.416, 9.106, 7.151], [6.573, 5.09, 12.187], [7.108, 8.424, 6.73], [1.683, 8.783, 14.704], [5.492, 5.781, 6.363], [1.964, 9.177, 6.601], [7.525, 9.533, 10.411], [4.465, 6.63, 11.969], [1.657, 3.068, 8.366], [7.347, 8.009, 8.289], [0.519, 5.728, 12.889], [6.707, 7.048, 10.554], [6.373, 9.893, 6.57], [3.204, 9.246, 12.842], [2.136, 5.646, 12.606], [10.461, 8.135, 10.794], [0.985, 2.749, 5.352], [1.237, 5.369, 5.478], [8.329, 1.494, 10.162], [6.233, 7.219, 6.097], [6.572, 4.59, 6.037], [0.334, 4.105, 6.049], [8.286, 0.458, 12.574], [4.439, 9.811, 18.347], [2.434, 8.311, 20.828], [0.67, 3.378, 22.643], [4.182, 7.197, 21.114], [5.928, 5.791, 20.629], [7.913, 4.452, 18.585], [10.479, 9.368, 18.236], [7.687, 0.571, 22.58], [6.098, 0.415, 18.543], [4.178, 3.382, 22.641], [0.677, 0.569, 22.586], [4.176, 1.946, 21.116], [4.177, 1.854, 18.936], [0.682, 7.195, 21.121], [9.494, 5.77, 18.558], [7.674, 3.38, 22.639], [2.677, 1.933, 16.77], [7.697, 1.854, 18.983], [5.651, 7.198, 16.818], [7.965, 1.73, 15.133], [9.425, 4.53, 22.216], [9.933, 10.183, 15.685], [6.042, 5.818, 18.398], [2.421, 0.534, 20.631], [9.391, 0.426, 18.554], [6.431, 7.64, 13.13], [2.505, 0.724, 18.404], [2.424, 4.529, 22.216], [0.617, 8.697, 16.541], [5.926, 3.062, 20.821], [6.358, 7.979, 15.044], [4.175, 5.821, 22.582], [0.672, 1.944, 21.114], [4.189, 8.63, 22.643], [3.865, 8.186, 17.332], [7.654, 6.914, 18.946], [5.927, 4.531, 22.21], [7.682, 8.63, 22.641], [5.933, 8.314, 20.819], [4.428, 3.045, 17.077], [0.745, 1.46, 19.016], [9.425, 5.79, 20.635], [2.152, 5.667, 18.516], [9.476, 1.855, 17.033], [9.435, 9.782, 22.212], [9.436, 8.312, 20.828], [10.45, 6.066, 14.42], [8.958, 4.685, 16.05], [4.217, 7.016, 18.971], [0.687, 8.627, 22.648], [6.674, 9.827, 15.071], [6.764, 0.811, 13.706], [7.699, 3.057, 17.18], [7.678, 1.946, 21.11], [5.935, 9.779, 22.211], [6.089, 4.351, 16.909], [2.304, 9.639, 17.153], [5.93, 0.538, 20.629], [7.673, 5.823, 22.588], [7.682, 7.197, 21.115], [4.179, 0.571, 22.584], [2.424, 3.058, 20.831], [9.431, 0.537, 20.624], [2.419, 5.786, 20.633], [7.677, 9.883, 18.184], [4.149, 8.576, 15.131], [3.857, 4.609, 18.15], [0.61, 6.953, 19.117], [0.676, 5.819, 22.593], [2.434, 9.78, 22.216], [6.044, 1.778, 17.044], [9.424, 3.064, 20.823], [0.569, 4.572, 18.199], [3.191, 1.185, 11.565], [4.197, 2.943, 15.039], [3.177, 0.385, 14.679], [9.291, 6.05, 15.492], [10.424, 2.056, 14.504], [3.642, 3.321, 13.673], [3.022, 9.41, 14.384], [9.885, 6.898, 16.673], [2.215, 7.055, 17.015], [2.91, 1.875, 15.182]]}, "structure_after_r2SCAN": {"cell_angstrom": [10.5, 10.5, 28.0], "elements": "Si O Si O O O O O O Si O O Si O O O Si O O O Si O O O Si O O O O O Si O Si Si Si Si Si Si O O O O O Si Si O O O Si O O Si O Si Si O O Si O Si O O O O Si O O O O O Si O O O O Hf O O O O Hf O O Hf O Hf Hf O O O O O Hf O Hf O Hf O Hf Hf Hf O Hf O Hf O Hf O Hf O O Hf O O Hf O Hf O O O O O O Hf Hf Hf Hf O O O O Hf O O O O O O O O O Hf O O O O O O P O Be P O O Be", "tags": "11010110011110111000000011111010111100011100100100101001100110111001000112222112122212121111211211121212221122211211221112111221122222221111221211111111111", "positions_angstrom": [[1.108, 3.029, 13.32], [8.59, 7.552, 14.878], [9.562, 9.841, 6.639], [0.505, 4.481, 12.798], [8.583, 8.67, 6.031], [2.619, 3.233, 13.843], [1.063, 1.886, 12.17], [3.155, 3.699, 8.194], [9.185, 4.072, 5.934], [3.616, 5.761, 11.553], [1.803, 0.347, 9.901], [10.158, 9.831, 11.05], [8.004, 8.158, 9.723], [2.905, 9.26, 7.927], [4.006, 9.58, 10.388], [6.242, 3.15, 10.398], [2.627, 9.493, 9.53], [1.441, 1.63, 7.63], [7.373, 2.01, 6.114], [2.531, 6.176, 7.644], [7.741, 3.559, 6.565], [5.068, 5.57, 7.924], [2.299, 7.861, 5.703], [6.284, 1.317, 8.385], [1.999, 1.624, 10.874], [1.553, 2.889, 9.956], [9.583, 7.806, 9.598], [4.33, 4.354, 12.15], [5.754, 0.165, 12.237], [8.574, 0.166, 7.656], [8.748, 0.206, 10.943], [7.752, 3.458, 8.221], [4.274, 10.514, 11.72], [7.189, 2.366, 9.318], [5.946, 3.789, 11.86], [9.75, 1.81, 15.564], [7.122, 0.737, 7.129], [2.515, 6.272, 6.026], [0.587, 4.054, 7.65], [0.126, 7.161, 11.895], [6.008, 2.779, 13.072], [3.196, 5.487, 10.027], [2.121, 0.061, 5.726], [1.067, 1.28, 6.061], [6.378, 6.695, 11.902], [4.037, 5.784, 5.55], [10.129, 0.573, 5.726], [1.662, 8.309, 10.102], [3.575, 5.255, 8.478], [0.416, 9.106, 7.151], [6.782, 5.133, 12.136], [7.108, 8.424, 6.73], [1.979, 9.7, 15.023], [5.492, 5.781, 6.363], [1.964, 9.177, 6.601], [7.722, 9.626, 10.316], [4.806, 6.831, 11.465], [1.657, 3.068, 8.366], [7.347, 8.009, 8.289], [0.826, 6.08, 12.887], [7.329, 7.077, 10.684], [6.373, 9.893, 6.57], [3.364, 9.787, 12.942], [2.445, 6.17, 12.598], [10.662, 8.305, 10.704], [0.985, 2.749, 5.352], [1.237, 5.369, 5.478], [8.432, 1.586, 10.054], [6.233, 7.219, 6.097], [6.572, 4.59, 6.037], [0.334, 4.105, 6.049], [8.522, 0.671, 12.442], [5.21, 10.622, 18.312], [2.901, 9.45, 20.859], [1.138, 4.517, 22.674], [4.65, 8.336, 21.145], [6.396, 6.93, 20.66], [8.318, 5.568, 18.715], [11.493, 10.75, 18.618], [8.154, 1.71, 22.611], [6.623, 1.424, 18.603], [4.646, 4.521, 22.672], [1.144, 1.708, 22.616], [4.644, 3.086, 21.147], [4.619, 2.764, 18.95], [1.15, 8.334, 21.152], [9.941, 6.837, 18.612], [8.142, 4.52, 22.67], [3.086, 2.679, 16.791], [8.201, 2.97, 19.05], [6.156, 7.984, 16.874], [8.337, 2.018, 14.817], [9.892, 5.669, 22.247], [10.253, 10.902, 16.266], [6.561, 6.823, 18.53], [2.888, 1.673, 20.662], [9.92, 1.503, 18.556], [6.457, 7.574, 13.224], [2.791, 1.658, 18.503], [2.892, 5.668, 22.247], [1.17, 9.501, 16.997], [6.394, 4.201, 20.852], [6.692, 8.371, 14.987], [4.642, 6.96, 22.613], [1.14, 3.083, 21.145], [4.656, 9.769, 22.674], [4.433, 9.088, 17.353], [8.126, 8.027, 18.974], [6.395, 5.67, 22.241], [8.15, 9.769, 22.672], [6.4, 9.453, 20.85], [4.812, 3.894, 17.102], [1.176, 2.748, 19.028], [9.893, 6.929, 20.666], [2.62, 6.617, 18.597], [9.653, 2.797, 16.907], [9.903, 10.922, 22.243], [9.903, 9.451, 20.858], [10.881, 6.556, 14.418], [9.316, 5.501, 16.138], [4.67, 7.931, 19.013], [1.155, 9.766, 22.679], [6.99, 10.195, 14.989], [7.056, 1.121, 13.6], [8.11, 4.139, 17.357], [8.145, 3.085, 21.141], [6.403, 10.918, 22.242], [6.438, 5.295, 17.101], [2.954, 10.501, 17.278], [6.397, 1.677, 20.66], [8.141, 6.962, 22.619], [8.15, 8.336, 21.146], [4.646, 1.71, 22.615], [2.891, 4.197, 20.862], [9.898, 1.676, 20.655], [2.886, 6.925, 20.664], [8.278, 10.932, 18.416], [4.47, 9.154, 15.14], [4.055, 5.424, 18.087], [1.015, 8.156, 19.008], [1.144, 6.958, 22.624], [2.901, 10.919, 22.247], [6.567, 2.739, 17.048], [9.892, 4.204, 20.854], [0.954, 5.602, 18.416], [3.548, 1.475, 11.384], [4.551, 3.78, 15.115], [3.8, 1.036, 14.717], [9.757, 6.796, 15.481], [10.869, 2.459, 14.59], [4.03, 3.804, 13.692], [3.36, 10.082, 14.488], [10.358, 7.705, 16.598], [2.726, 7.946, 17.086], [3.372, 2.518, 15.25]]}, "run_times": ["melt and quench of 2 cells with the learned potential PET-MAD, 64 runs (155 atoms): 3,953 to 5,178 s each on 4 vCPUs (AMD EPYC).", "r²SCAN relaxation, 128 runs (155 atoms): 99 to 904 s each on 16 vCPUs (AMD EPYC, Intel Xeon).", "HSE06 single point, 3 runs (155 atoms): 358 to 512 s each on 16 vCPUs (AMD EPYC)."]}